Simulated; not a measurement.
{"formula": "C16H18ClNO2S", "space_group": "P-1", "property": "relaxed structure and formation energy", "method": {"name": "r²SCAN+rVV10", "program": "dft", "known_error": "On molecular and organic crystals with hydrogen in our tests, none with a Hubbard U, it put 14 formation energies 0.1 eV per atom below their measured enthalpies, and made volumes 5% too small, on average. Its competing phases and elements may have used any of our builds. Put on one zero, their energies agreed within 0.13 meV per atom in nine of ten, but about one magnetic run in fifty ended in another state."}, "notes": ["The hull is built from a list of measured and predicted phases of these elements, in the same method. Most of those were relaxed by a learned potential and then loosely by DFT, which in a few left the potential's cell as it was.", "The formation energy leaves out zero-point energy, which matters with so much hydrogen, and in our tests those of compounds rich in N–H bonds lay 0.06 to 0.19 eV per atom below their measured enthalpies.", "The cohesive energy is relative to free atoms, and not to free molecules.", "An organic compound can lie far above the hull and still keep, since its bonds change only over high barriers.", "The groups are judged by their atoms' distances, and leave out bonds to metals.", "A label such as C1 counts that element's sites, in the structure's order.", "The formation energy is relative to graphite, H₂ molecules, O₂ molecules, N₂ molecules, orthorhombic S₈ and Cl₂ molecules.", "Our list of phases has no other structure of this formula, so none was compared.", "In a crystal of molecules, the gap in r²SCAN+rVV10 was typically 35 to 45% narrower than by G₀W₀ in our tests."], "values": {"formation_energy_eV_per_atom": -0.123, "energy_above_hull_meV_per_atom": 233, "cohesive_energy_eV_per_atom": 4.75, "band_gap_eV": 3.73, "gap_is_direct": false, "least_direct_gap_eV": 3.76, "density_g_per_cm3": 1.44, "volume_Å3_per_atom": 9.58, "magnetic_order": "none", "covalent_groups_of_non_metals_per_formula_unit": {"C16H18ClNO2S": 1}, "dimensions_of_bonding": 0, "is_polar": false, "nearest_neighbours_Å": {"H–N": 1.01, "C–H": 1.08, "C–O": 1.23, "C–C": 1.34, "O–S": 1.5, "C–Cl": 1.83}, "neighbours": {"C1 and C4": "1 H at 1.08 Å and 2 C (1 at 1.34 and 1 at 1.51 to 1.52 Å) (C–C–C 107 to 108°)", "C2": "3 H at 1.09 Å and 1 C at 1.52 Å", "C3": "2 H at 1.09 Å (109° apart), 1 N at 1.45 Å and 1 C at 1.52 Å (N–C–C 113°)", "C5 and C9": "1 H at 1.09 Å and 3 C at 1.51 to 1.58 Å", "C6": "1 O at 1.23 Å, 1 N at 1.34 Å (O–C–N 124°) and 1 C at 1.53 Å", "C7": "2 H at 1.09 Å (110° apart) and 2 C at 1.54 Å (C–C–C 94°)", "C8": "3 C (1 at 1.53, 1 at 1.55 and 1 at 1.58 Å) and 1 S at 1.89 Å", "C10": "1 H at 1.09 Å, 2 C at 1.55 Å (C–C–C 104°) and 1 Cl at 1.83 Å", "C11, C12, C14, C15 and C16": "1 H at 1.08 Å and 2 C at 1.39 Å (C–C–C 119 to 120°)", "C13": "2 C at 1.39 Å (121° apart) and 1 S at 1.80 Å", "H1": "1 N at 1.01 Å, facing 1 O at 1.90 Å (N–H···O 147°)", "H2, H3, H4, H5, H6, H7, H8, H9, H10, H11, H12, H13, H14, H15, H16, H17 and H18": "1 C at 1.08 to 1.09 Å", "O1": "1 S at 1.50 Å", "O2": "1 C at 1.23 Å", "N": "1 H at 1.01 Å and 2 C at 1.34 and 1.45 Å (C–N–C 124°)", "S": "1 O at 1.50 Å and 2 C at 1.80 and 1.89 Å", "Cl": "1 C at 1.83 Å"}, "lowest_mixture_of_other_formulas": [{"formula": "C", "share_of_atoms": 0.346}, {"formula": "CH4", "space_group": "I-43m", "share_of_atoms": 0.321, "formation_energy_eV_per_atom": -0.258, "structure_is_from": "the Materials Project"}, {"formula": "H2O", "space_group": "R-3", "share_of_atoms": 0.154, "formation_energy_eV_per_atom": -1.067, "structure_is_from": "the Materials Project"}, {"formula": "NH4Cl", "space_group": "P-43m", "share_of_atoms": 0.154, "formation_energy_eV_per_atom": -0.706, "structure_is_from": "the Materials Project"}, {"formula": "S", "share_of_atoms": 0.026}], "energy_above_that_mixture_meV_per_atom": 233}, "structure": {"cell": {"a": 8.28, "b": 9.883, "c": 10.211, "alpha": 114.67, "beta": 92.41, "gamma": 97.94}, "sites": [["C", "2i", 0.0004, 0.1403, 0.2077], ["C", "2i", 0.0158, 0.4249, 0.7675], ["C", "2i", 0.0365, 0.6924, 0.1754], ["C", "2i", 0.0979, 0.8234, 0.875], ["C", "2i", 0.0918, 0.8609, 0.6673], ["C", "2i", 0.1664, 0.1493, 0.8306], ["C", "2i", 0.1921, 0.7344, 0.6443], ["C", "2i", 0.2304, 0.0047, 0.74], ["C", "2i", 0.256, 0.7981, 0.8062], ["C", "2i", 0.3433, 0.958, 0.8332], ["C", "2i", 0.3709, 0.3049, 0.5889], ["C", "2i", 0.413, 0.5529, 0.1574], ["C", "2i", 0.4121, 0.2251, 0.6663], ["C", "2i", 0.438, 0.4572, 0.6403], ["C", "2i", 0.4527, 0.4719, 0.234], ["C", "2i", 0.4804, 0.7046, 0.2065], ["H", "2i", -0.004, 0.1001, 0.6591], ["H", "2i", -0.0057, 0.3741, 0.6492], ["H", "2i", 0.0196, 0.8571, 0.574], ["H", "2i", 0.0547, 0.4832, 0.1906], ["H", "2i", 0.0062, 0.644, 0.0582], ["H", "2i", 0.0764, 0.8231, 0.9785], ["H", "2i", 0.1145, 0.6235, 0.6053], ["H", "2i", 0.1182, 0.105, 0.1853], ["H", "2i", 0.1463, 0.4717, 0.7989], ["H", "2i", 0.1687, 0.7318, 0.2006], ["H", "2i", 0.2891, 0.7306, 0.5739], ["H", "2i", 0.334, 0.7361, 0.8403], ["H", "2i", 0.2865, 0.2478, 0.4906], ["H", "2i", 0.3585, 0.0401, 0.9459], ["H", "2i", 0.3302, 0.4956, 0.0582], ["H", "2i", 0.3982, 0.3538, 0.1938], ["H", "2i", 0.4042, 0.5202, 0.5816], ["H", "2i", 0.451, 0.7663, 0.1452], ["O", "2i", 0.1943, 0.0058, 0.4754], ["O", "2i", 0.2259, 0.2324, 0.956], ["N", "2i", 0.0423, 0.1758, 0.7611], ["S", "2i", 0.3316, 0.026, 0.5855], ["Cl", "2i", 0.4477, 0.0513, 0.2165]], "relaxed_in": "r²SCAN+rVV10", "before_relaxation": {"source": "a measured one from the Crystallography Open Database", "space_group": "P-1", "cell": {"a": 8.221, "b": 9.997, "c": 10.709, "alpha": 114.9, "beta": 92.12, "gamma": 99.43}, "sites": [["C", "2i", 0.0173, 0.147, 0.2287], ["C", "2i", 0.0252, 0.4244, 0.7795], ["C", "2i", 0.0444, 0.7034, 0.1902], ["C", "2i", 0.0731, 0.8186, 0.8533], ["C", "2i", 0.0848, 0.8582, 0.6591], ["C", "2i", 0.1556, 0.1445, 0.8173], ["C", "2i", 0.185, 0.7355, 0.6426], ["C", "2i", 0.2238, 0.0036, 0.7357], ["C", "2i", 0.2385, 0.7984, 0.7998], ["C", "2i", 0.3302, 0.9602, 0.8304], ["C", "2i", 0.3818, 0.3023, 0.5941], ["C", "2i", 0.4149, 0.5448, 0.1537], ["C", "2i", 0.416, 0.2268, 0.6711], ["C", "2i", 0.4484, 0.4563, 0.6461], ["C", "2i", 0.449, 0.4699, 0.2306], ["C", "2i", 0.4805, 0.6975, 0.2025], ["H", "2i", 0.0024, 0.1037, 0.6615], ["H", "2i", 0.0123, 0.3921, 0.6791], ["H", "2i", 0.0222, 0.8478, 0.5726], ["H", "2i", 0.0341, 0.4932, 0.1758], ["H", "2i", 0.0337, 0.6687, 0.0885], ["H", "2i", 0.0395, 0.8081, 0.9332], ["H", "2i", 0.1152, 0.6332, 0.603], ["H", "2i", 0.127, 0.1287, 0.2189], ["H", "2i", 0.1433, 0.4591, 0.8153], ["H", "2i", 0.1642, 0.7359, 0.2248], ["H", "2i", 0.28, 0.7381, 0.5889], ["H", "2i", 0.3019, 0.7379, 0.8302], ["H", "2i", 0.3142, 0.2506, 0.5073], ["H", "2i", 0.3266, 0.0294, 0.9297], ["H", "2i", 0.3467, 0.4923, 0.0673], ["H", "2i", 0.4013, 0.3662, 0.1983], ["H", "2i", 0.4225, 0.5104, 0.5958], ["H", "2i", 0.4554, 0.7503, 0.1507], ["O", "2i", 0.207, 0.0013, 0.4831], ["O", "2i", 0.2113, 0.2276, 0.9403], ["N", "2i", 0.0354, 0.1684, 0.7484], ["S", "2i", 0.3386, 0.0275, 0.5946], ["Cl", "2i", 0.4558, 0.0415, 0.2029]]}}, "measured": ["Measured at 150 K: a = 8.221 Å, b = 9.997 Å, c = 10.709 Å, α = 114.90°, β = 92.12° and γ = 99.43° (Kissane et al., Organic & biomolecular chemistry, 2010; COD 7153486). The relaxed volume is 4.4% smaller. In the measured cell, the relaxed fractional coordinates put every atom but H within 0.29 Å of its measured place, and every H within 0.52 Å. A measured place of H is often rough, above all where it was found with X-rays, which hardly see H and put it too near the atom that it is bonded to."], "notes_on_the_results": {"notes": ["DFT reaches this structure both by itself and after a learned potential has taken the relaxation's first steps. No distortion of lower symmetry was looked for, except any that an order of spins or orbitals brings, so the crystal may be unstable against one.", "The strongest bonds, judged by their lengths, form separate C₁₆H₁₈O₂NSCl groups, and the shortest contact between those is H–O at 1.90 Å. Between atoms other than H it is O–N at 2.81 Å.", "No moments survive from a start with parallel spins.", "The band gap is indirect, from the zone-boundary point k = (0, 0.5, −0.5) to the zone-boundary point k = (0, 0, 0.5). The least direct gap lies at the zone-boundary point k = (0, 0, 0.5). Here k is in the reciprocal axes of the conventional cell."]}, "run_times": {"relaxation_and_ground_state": ["The learned potential PET-MAD, first guess at the structure, which DFT may not use (78 atoms): 59 s on 4 vCPUs (AMD EPYC).", "r²SCAN+rVV10 single point, 2 runs (78 atoms, 12 k-points, spin-polarised): 14 to 17 s each on 16 vCPUs (AMD EPYC).", "r²SCAN+rVV10 relaxation, 4 runs (78 atoms): from 8 s (18 k-points, 2 steps) to 62 s (12 k-points, 19 steps) on 16 vCPUs (AMD EPYC), summing to 2.5 min.", "r²SCAN+rVV10 single point with band energies, 2 runs (78 atoms, 18 k-points): 19 s (bands at 15 k-points) and 29 s (bands at 69 k-points) on 16 vCPUs (AMD EPYC).", "Together these used 65 vCPU-minutes."]}}